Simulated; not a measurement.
{"formula": "Ca2NbVO6", "space_group": "P-1", "property": "magnetic ground state among collinear orders", "method": {"name": "r²SCAN+U (U = 1 eV on V)", "program": "dft", "known_error": "On oxides and halides with a U in our tests, it told rightly whether a magnet has a net moment or is an antiferromagnet in 158 of 184, missed measured ordered moments by 0.3 μB on average, and gave an order to 10 of 11 that really have none. Its competing phases and elements may have used any of our builds. Put on one zero, their energies agreed within 0.13 meV per atom in nine of ten, but about one magnetic run in fifty ended in another state."}, "notes": ["The moments are spins alone, and a site's is that within a sphere whose radius is about 0.4 of its atom's shortest bond.", "In our tests on oxides, the gap in r²SCAN with a U missed measured ones by 0.5 eV on average, and was about as often too wide as too narrow.", "With a U, an order of the d orbitals can distort a crystal far more than it really does."], "caution": "Some of these results are doubtful; see the notes after them.", "values": {"magnetic_order": "antiferromagnetic", "kind_of_order_is_decided_in_this_method": true, "net_moment_μB_per_formula_unit": 0.0, "site_moments_μB": {"V": [1.45, -1.45]}, "list_of_orders": [{"order": "the ground state's order (spins opposed in half of the V–V pairs at 5.47 Å, half at 5.49 Å, all at 5.51 Å and all at 5.53 Å)", "energy_meV_per_magnetic_atom": -15.8}, {"order": "spins opposed in half of the V–V pairs at 5.47 Å, half at 5.49 Å, all at 5.51 Å and half at 5.53 Å", "energy_meV_per_magnetic_atom": -14.0}, {"order": "spins opposed in half of the V–V pairs at 5.47 Å, half at 5.49 Å, all at 5.51 Å and none at 5.53 Å", "energy_meV_per_magnetic_atom": -13.2}, {"order": "spins opposed in 3/4 of the V–V pairs at 5.47 Å, 1/4 at 5.49 Å, half at 5.51 Å and all at 5.53 Å", "energy_meV_per_magnetic_atom": -12.4}, {"order": "spins opposed in all of the V–V pairs at 5.47 Å, none at 5.49 Å, none at 5.51 Å and all at 5.53 Å", "energy_meV_per_magnetic_atom": -10.4}, {"order": "parallel spins", "energy_meV_per_magnetic_atom": 0}]}, "structure": {"cell": {"a": 5.442, "b": 5.448, "c": 5.505, "alpha": 119.5, "beta": 119.34, "gamma": 90.31}, "sites": [["Ca", "2i", 0.2529, 0.733, 0.4871], ["Nb", "1a", 0, 0, 0], ["V", "1e", 0.5, 0.5, 0], ["O", "2i", 0.1954, 0.6938, 0.0004], ["O", "2i", 0.2606, 0.1562, 0.9167], ["O", "2i", 0.2939, 0.2917, 0.4913]], "relaxed_in": "r²SCAN+U (U = 1 eV on V)", "starting_structure": "a calculated one from the Alexandria database"}, "ground_state": {"method": "r²SCAN+U", "program": "dft", "energy_above_hull_meV_per_atom": 17}, "notes_on_the_results": {"notes": ["By their coarse meshes of k-points, the list's energies can be several meV off.", "The crystal's relaxation began in space group C2/m with 10 atoms in the primitive cell, and didn't keep that symmetry.", "The crystal lies 17 meV per atom above another structure of this formula, one from Alexandria in space group P2_1/c.", "Spins are parallel out to 5.44 Å, and opposed in all of the V–V pairs at 5.52 Å and in none at 7.68 Å. The spins form alternating (001) layers, 3.9 Å apart.", "This is the lowest state found from nine collinear starts. The list's distances and energies, per V, are from rougher runs with fewer k-points, on the structure to which parallel spins first relaxed. With the two compared states relaxed and with the full k-points, this state lies 26 meV per V below parallel spins. The list leaves out further states, from −8.1 up.", "Parallel spins gain 15.3 meV per V by a distortion that changes the crystal's symmetry, to which an opposed order led, and the comparison allows for that.", "The electrons with a U may settle in several states, and this is the lowest that a search found in this cell. The orbitals with a U have less symmetry than the starting structure, and the atoms were free to follow."]}}